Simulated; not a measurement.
{"formula": "NpCl3", "space_group": "Cmcm", "property": "magnetic ground state among collinear orders", "method": {"name": "r²SCAN+rVV10", "program": "dft", "known_error": "On compounds of Ce, Yb and the actinides in our tests, it told rightly whether a magnet has a net moment or is an antiferromagnet in 29 of 41, and gave moments to 30 of 43 that have no magnetic order."}, "notes": ["The moments are spins alone, and a site's is that within a sphere whose radius is about 0.4 of its atom's shortest bond.", "The values with spin–orbit coupling rest on a further run, with no atom moved and the spins started along c. All the others leave it out. A small change in an actinide's spin doesn't show that the coupling matters little.", "A partly filled 5f shell has several states in r²SCAN, and a calculation can end in one that is up to 0.1 eV per atom above the lowest, with another gap and another ranking of the magnetic orders.", "The moments on neptunium are the spins alone, without the orbital moment, which opposes the spin and is usually as large or larger. The real moments on neptunium, and their order, may be quite different, or they may vanish.", "The fillings of the 5f orbitals in these states weren't compared, so some of the difference between them may not be a coupling of the spins.", "r²SCAN puts the filled 5f levels of neptunium too high and the empty ones too low, so the real gap may be much wider than r²SCAN's, as it was by 1.5 to 2 eV in our tests of three dioxides.", "With spin–orbit coupling a gap in r²SCAN+rVV10 is usually too narrow, so it needn't be nearer the real one than the gap without."], "caution": "Some of these results are doubtful; see the notes after them.", "values": {"magnetic_order": "antiferromagnetic", "kind_of_order_is_decided_in_this_method": true, "net_moment_μB_per_formula_unit": 0.0, "site_moments_μB": {"Np": [3.7, -3.7]}, "with_spin_orbit": {"sizes_of_spin_moments_μB": {"Np": 3.57}}, "without_it_on_the_same_k_points": {"sizes_of_spin_moments_μB": {"Np": 3.7}}, "list_of_orders": [{"order": "the ground state's order (spins opposed in all of the Np–Np pairs at 4.03 Å, half at 4.76 Å, half at 6.07 Å and half at 6.98 Å)", "energy_meV_per_magnetic_atom": -134}, {"order": "spins opposed in none of the Np–Np pairs at 4.03 Å, half at 4.76 Å, none at 6.07 Å and half at 6.98 Å", "energy_meV_per_magnetic_atom": -133}, {"order": "spins opposed in none of the Np–Np pairs at 4.03 Å, half at 4.76 Å, all at 6.07 Å and half at 6.98 Å", "energy_meV_per_magnetic_atom": -133}, {"order": "spins opposed in all of the Np–Np pairs at 4.03 Å, half at 4.76 Å, half at 6.07 Å and all at 6.98 Å", "energy_meV_per_magnetic_atom": -1.5}, {"order": "parallel spins", "energy_meV_per_magnetic_atom": 0}]}, "structure": {"cell": {"a": 4.048, "b": 11.371, "c": 8.622}, "sites": [["Np", "4c", 0, 0.2437, 0.25], ["Cl", "4c", 0, 0.5755, 0.25], ["Cl", "8f", 0, 0.1446, 0.564]], "relaxed_in": "r²SCAN+rVV10", "starting_structure": "a guess, made by putting other elements into another crystal's structure, and relaxing or resizing it with learned potentials"}, "ground_state": {"method": "r²SCAN+rVV10", "program": "dft", "energy_above_hull_meV_per_atom": 30}, "notes_on_the_results": {"notes": ["By their coarse meshes of k-points, the list's energies can be several meV off.", "The crystal lies 30 meV per atom above another structure of this formula, a measured one (COD 1536866) in space group P6_3/m.", "Spins are opposed in all of the Np–Np pairs at 4.05 Å and in half at 4.76 Å. The spins form alternating (111) layers, 3.5 Å apart.", "This is the lowest state found from 15 collinear starts. The list's distances and energies, per Np, are from rougher runs with fewer k-points, on the structure relaxed from parallel spins. With the two compared states relaxed and with the full k-points, this state lies 138 meV per Np below parallel spins. The list leaves out further states, from −1.4 up.", "In its magnetic order, a distortion shifts atoms by up to 0.02 Å, which is averaged out in the structure that is given. Before that averaging, Np has 8 Cl at 2.78 to 2.95 Å."]}}